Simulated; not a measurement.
{"formula": "La2IrCl", "space_group": "R-3m", "property": "Mössbauer parameters", "of": {"nucleus": "193Ir"}, "method": {"name": "r²SCAN+rVV10", "program": "dft", "known_error": "These runs use's own PAW data, which differ from the ground state's."}, "notes": ["Spin–orbit coupling is left out, which can move the gradients at and beside Ir. In our tests it moved some heavy elements' by next to nothing, and Bi's in Bi₂Se₃ by over half."], "structure": {"cell": {"a": 4.145, "c": 22.517}, "sites": [["La", "6c", 0, 0, 0.2643], ["Ir", "3a", 0, 0, 0], ["Cl", "3b", 0, 0, 0.5]], "relaxed_in": "r²SCAN+rVV10", "starting_structure": "a calculated one from the Alexandria database"}, "values": {"sites": {"Ir": {"isomer_shift_mm_per_s": 3.81, "quadrupole_splitting_mm_per_s": -2.59, "Vzz_1e21_V_per_m2": -16.8, "asymmetry": 0, "Vzz_axis": "along c"}}}, "ground_state": {"method": "r²SCAN+rVV10", "program": "dft", "energy_above_hull_meV_per_atom": 0, "magnetic_order": "none"}, "notes_on_the_results": {"notes": ["The parameters are for atoms at rest. Velocities are for the γ ray of 73 keV. The splitting has the sign of eQVzz, for the ground level's tabulated quadrupole moment Q of +751 mb (Stone, IAEA, INDC(NDS)-0833, 2021).", "By Löwdin's projections in the DFT code, Ir's d orbitals hold 8.10 electrons, and dxy + dx²−y² − (dxz + dyz)/2 − dz² is −0.01, with z along the axis of Vzz. These counts move charge from anions to cations, so they compare only between sites with like neighbours, and to about 0.03 electron. A positive imbalance makes Vzz more positive, but uneven p orbitals, which aren't counted, often outweigh it.", "The isomer shift is against Ir metal, from the density at the nucleus by a straight line that is fitted to the measured shifts of 7 sites. So few sites make the known error itself unsure, and five of them are complex ions, which we calculated in salts of our own choice."]}, "run_times": {"this_property": ["r²SCAN+rVV10 single point with electric field gradients (4 atoms, 10,584 k-points): 4.1 min on 4 vCPUs (Intel Xeon).", "r²SCAN+rVV10 single point with electric field gradients on a coarser k-mesh as a check (4 atoms, 4,000 k-points): 1.7 min on 4 vCPUs (Intel Xeon).", "r²SCAN+rVV10 single point (4 atoms, 2,048 k-points): 30 s on 4 vCPUs (Intel Xeon).", "Together these used 25 vCPU-minutes."]}}